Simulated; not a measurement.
{"formula": "CsHgPdF5", "space_group": "Imma", "property": "spin–orbit splittings at the band edges", "method": {"name": "r²SCAN with spin–orbit coupling", "program": "dft", "known_error": "In our tests on 11 semiconductors with no atom heavier than tellurium, r²SCAN's split-off energies were typically 5% under the measured ones (in Carrier and Wei, arXiv:cond-mat/0403409), while its gaps are usually too narrow, and its spin splittings have had only one test against measurement (Sakano et al., arXiv:1205.3005)."}, "notes": ["The bands, and so the gap, were made self-consistent with spin–orbit coupling, with no atom moved.", "The crystal has an inversion, which with time reversal keeps every level twofold, so no band's spins are split.", "The remaining notes are on the crystal's structure and ground state.", "In our tests on compounds of Rh, Ir, Pd, Pt or Au with oxygen or a halogen, the gap in r²SCAN was typically 30 to 50% narrower than HSE06's, which may itself be too wide."], "structure": {"cell": {"a": 6.825, "b": 8.027, "c": 10.769}, "sites": [["Cs", "4e", 0, 0.25, 0.6047], ["Hg", "4a", 0, 0, 0], ["Pd", "4c", 0.25, 0.25, 0.25], ["F", "4e", 0, 0.25, 0.9053], ["F", "16j", 0.2312, 0.0767, 0.3791]], "relaxed_in": "r²SCAN", "starting_structure": "a calculated one from the Open Quantum Materials Database"}, "values": {"r²SCAN_gap_without_the_coupling_eV": 1.24, "r²SCAN_gap_with_the_coupling_eV": 1.22, "valence_top_at": "Γ", "conduction_bottom_at": "Γ", "valence_spin_splitting_meV": 0, "valence_spin_splitting_coefficient_α_eV_Å": 0, "conduction_spin_splitting_meV": 0, "conduction_spin_splitting_coefficient_α_eV_Å": 0}, "ground_state": {"method": "r²SCAN", "program": "dft", "energy_above_hull_meV_per_atom": 19, "magnetic_order": "none"}, "notes_on_the_results": {"notes": ["Without the coupling, neither edge is a threefold level that lies clear of the other bands, so no split-off energy is given."]}, "run_times": {"this_property": ["r²SCAN+SOC single point with band energies (16 atoms, 45 k-points, with a search for the band edges over many further k-points): 19 s on 16 vCPUs (Intel Xeon)."]}}